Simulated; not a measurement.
{"formula": "TaV4Al3", "space_group": "Pmmm", "property": "electric field gradients and quadrupole couplings", "method": {"name": "r²SCAN", "program": "dft", "known_error": "In our tests on 74 crystals, none a known magnet or with a U, 83 quadrupole couplings lay typically 10% from the measured ones, but small ones can be far off, and in four salts with nearly degenerate d orbitals Fe's Mössbauer splittings were mostly 1.6 to 3 times too large."}, "notes": ["The gradients are for atoms at rest. Vzz is the tensor's principal value of largest size. A coupling is the size of eQVzz/h, for the isotope's tabulated quadrupole moment Q (Stone, IAEA, INDC(NDS)-0833, 2021). A site's number counts its element's sites in the structure's order.", "Spin–orbit coupling is left out, which can move the gradients at and beside Ta. In our tests it moved some heavy elements' by next to nothing, and Bi's in Bi₂Se₃ by over half.", "The gradients are those of the magnetic state, whose order, uneven filling of the orbitals or slight distortion can give a site a gradient or an asymmetry that the structure's symmetry forbids. Where it makes a site's atoms differ, the largest is given. An NQR line leaves out the hyperfine field of that order, which would split it.", "The remaining notes are on the crystal's structure and ground state.", "r²SCAN can give a metal moments that are too large, or that the real one lacks, and can choose the wrong order."], "caution": "Some of these results are doubtful; see the notes after them.", "values": {"sites": {"Ta": {"Vzz_1e21_V_per_m2": -30.0, "asymmetry": 0.45, "isotope": "181Ta", "quadrupole_coupling_size_MHz": 2300, "highest_NQR_line_MHz": 483}, "V1": {"Vzz_1e21_V_per_m2": -2.12, "asymmetry": 0.44, "isotope": "51V", "quadrupole_coupling_size_MHz": 2.67, "highest_NQR_line_MHz": 0.56}, "V2": {"Vzz_1e21_V_per_m2": 0.66, "asymmetry": 0.93, "isotope": "51V", "quadrupole_coupling_size_MHz": 0.827, "highest_NQR_line_MHz": 0.161}, "Al1": {"Vzz_1e21_V_per_m2": -2.15, "asymmetry": 0.48, "Vzz_axis": "along c", "isotope": "27Al", "quadrupole_coupling_size_MHz": 7.62, "highest_NQR_line_MHz": 2.19}, "Al2": {"Vzz_1e21_V_per_m2": -1.03, "asymmetry": 0.14, "Vzz_axis": "along b", "isotope": "27Al", "quadrupole_coupling_size_MHz": 3.64, "highest_NQR_line_MHz": 1.09}, "Al3": {"Vzz_1e21_V_per_m2": -2.34, "asymmetry": 0.27, "Vzz_axis": "along c", "isotope": "27Al", "quadrupole_coupling_size_MHz": 8.29, "highest_NQR_line_MHz": 2.45}}}, "structure": {"cell": {"a": 3.514, "b": 4.065, "c": 8.364}, "sites": [["Ta", "1a", 0, 0, 0], ["V", "2r", 0, 0.5, 0.2586], ["V", "2s", 0.5, 0, 0.2545], ["Al", "1c", 0, 0, 0.5], ["Al", "1f", 0.5, 0.5, 0], ["Al", "1h", 0.5, 0.5, 0.5]], "relaxed_in": "r²SCAN", "starting_structure": "a calculated one from the Alexandria database"}, "ground_state": {"method": "r²SCAN", "program": "dft", "energy_above_hull_meV_per_atom": 120, "magnetic_order": "antiferromagnetic"}, "notes_on_the_results": {"notes": ["By Löwdin's projections, Al1's p orbital along the axis of Vzz holds 1.01 electrons, and the two across it 0.76 each on average; Al2's p orbital along the axis of Vzz holds 0.90 electrons, and the two across it 0.88 each on average; Al3's p orbital along the axis of Vzz holds 1.01 electrons, and the two across it 0.78 each on average. These counts move charge from anions to cations, so they compare only between sites with like neighbours, and to about 0.03 electron. In our tests such counts followed large changes of a gradient, but not always those of about 10%.", "At Ta, V1 and V2, a coarser mesh of k-points may change the gradient by up to a quarter, or by 0.04 × 10²¹ V/m² where it is small.", "Where the asymmetry is near 1, Vzz's sign and axis say little."]}, "run_times": {"this_property": ["r²SCAN single point with electric field gradients, 2 runs (16 atoms, spin-polarised): 52 s (336 k-points) and 80 s (792 k-points) on 16 vCPUs (AMD EPYC).", "r²SCAN single point (16 atoms, 360 k-points, spin-polarised): 48 s on 16 vCPUs (AMD EPYC).", "Together these used 48 vCPU-minutes."]}}